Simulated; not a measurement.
{"formula": "C10H10Br4", "space_group": "P2_1/c", "property": "Bader charges", "method": {"name": "r²SCAN+rVV10, with Bader's analysis of the density", "program": "our DFT code", "known_error": "In our tests on over 100 crystals, our DFT code's and VASP's mean charges of an element differed by 0.01 e in the median, and by about 0.3 e at most, in perchlorates, where our DFT code's match a calculation with all the electrons."}, "notes": ["Sites are numbered by element in the order of the structure's list, and are given only where an element's atoms differ by 0.05 e or more.", "A Bader charge is not an oxidation state: in a salt it's usually smaller, and in an alloy it also counts how the atoms share the space.", "Our own script averages the atoms' charges, and gives any maximum of the density on a bond between two like atoms of a non-metal or metalloid to those atoms.", "The remaining notes are on the crystal's structure and ground state.", "In a crystal of molecules, the gap in r²SCAN+rVV10 was typically 35 to 45% narrower than by G₀W₀ in our tests."], "values": {"mean_charges_e": {"C": -0.01, "H": 0.09, "Br": -0.18}, "charges_of_unlike_sites_e": {"C1": 0.02, "C2": -0.03, "C3": 0.01, "C4": -0.03, "C5": -0.04}, "mean_basin_volumes_Å3": {"C": 9.7, "H": 5.8, "Br": 34.6}}, "structure": {"cell": {"a": 6.783, "b": 9.87, "c": 9.023, "beta": 103.27}, "sites": [["C", "4e", 0.0501, 0.0891, 0.1251], ["C", "4e", 0.1139, 0.1822, 0.2564], ["C", "4e", 0.1471, 0.589, 0.4679], ["C", "4e", 0.1921, 0.5007, 0.5915], ["C", "4e", 0.3117, 0.675, 0.4359], ["H", "4e", -0.0087, 0.232, 0.2939], ["H", "4e", 0.2181, 0.1351, 0.3521], ["H", "4e", 0.3116, 0.6837, 0.3158], ["H", "4e", 0.3443, 0.5006, 0.6636], ["H", "4e", 0.4601, 0.6438, 0.5007], ["Br", "4e", 0.2768, 0.1656, 0.6998], ["Br", "4e", 0.2877, 0.6344, 0.0023]], "relaxed_in": "r²SCAN+rVV10", "starting_structure": "a measured one from the Crystallography Open Database"}, "ground_state": {"method": "r²SCAN+rVV10", "program": "our DFT code", "energy_above_hull_meV_per_atom": 103, "magnetic_order": "none"}, "run_times": {"this_property": ["Our DFT code, r²SCAN+rVV10 single point with Bader charges (48 atoms, 72 k-points): 18 s on 16 vCPUs (AMD EPYC)."]}}